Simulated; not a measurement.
{"formula": "CsZn2(BO3)Cl2", "space_group": "R32", "property": "band gap", "method": {"name": "HSE06, without phonons or spin–orbit coupling, but for the values that name the coupling", "program": "dft"}, "notes": ["HSE06's band edges were sought on its k-mesh, at points where the ground state's bands lie at or near their edges, and where its own levels pointed to a narrower gap. So a place that symmetry doesn't fix is usually taken from those bands, and is only rough.", "Coordinates of k are in the reciprocal axes of the conventional cell."], "values": {"band_gap_eV": 5.63, "gap_type": "indirect", "valence_top_at": "near k = (0.33, 0.33, 0)", "conduction_bottom_at": "Γ", "least_direct_gap_eV": 6.0, "least_direct_gap_at": "Γ", "band_gap_with_spin_orbit_eV": 5.63}, "structure": {"cell": {"a": 4.992, "c": 28.923}, "sites": [["Cs", "3a", 0, 0, 0], ["Zn", "6c", 0, 0, 0.1905], ["B", "3b", 0, 0, 0.5], ["O", "9e", 0.2755, 0, 0.5], ["Cl", "6c", 0, 0, 0.2687]], "relaxed_in": "r²SCAN", "starting_structure": "a calculated one from the Open Quantum Materials Database"}, "ground_state": {"method": "r²SCAN", "program": "dft", "energy_above_hull_meV_per_atom": 11, "band_gap_eV": 4.4, "magnetic_order": "none"}, "notes_on_the_results": {"notes": ["Spin–orbit coupling doesn't change the gap in r²SCAN on this structure, and so is taken not to change HSE06's."], "on_the_method": {"known_error": "In our tests on crystals other than halides to which it gave 4 to 6 eV, HSE06 missed 14 measured band gaps by 0.4 eV on average, nearly always too narrow, and 28 edges of absorption by as much, either way."}}, "run_times": {"this_property": ["HSE06 single point with band energies (9 atoms, 32 k-points, bands at 1 k-point): 20 s on 16 vCPUs (AMD EPYC).", "r²SCAN+SOC single point with band energies (9 atoms, 49 k-points, with a search for the band edges over many further k-points): 21 s on 16 vCPUs (AMD EPYC).", "Together these used 11 vCPU-minutes.", "Of these, the runs added for a study of the band edges with spin–orbit coupling (methods run: r²SCAN+SOC) used 5.6 vCPU-minutes.", "A calculation may also rest on runs that weren't added for it."]}}